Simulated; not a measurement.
{"material": "NiSn with Fe on 4 of 10 Ni sites", "family": "alloyed compounds of solder joints and wire bonds", "design": {"compound": "NiSn", "pad_additive": "Fe", "pad_percent": 40, "solder_additive": "none", "solder_percent": 30}, "formula": "Ni3Fe2Sn5", "started_from": "a structure of the plain compound from a list of calculated crystals, which a learned potential may have relaxed", "space_group_of_that_start": "P6_3/mmc", "method": "r²SCAN, at 0 K, with the cell and atoms relaxed and without spin–orbit coupling", "check_against_measurements": {"summary": "For plain compounds the change of volume passed its check against diffraction, where differences between two missed by 1.6 percentage points (root mean square, 106 crystals), or 2.1 for those of Fe and Co (19). So did an additive's effect on it in alloys without Fe or Co, missing by 0.8 in 10 series. The heat was compared with calorimetry on 52 crystals, and on 11 additions, whose effects it missed by 3.7 kJ for each mole of atoms, against a bar of 2.5, and the energy above rivals is unchecked.", "properties": {"change of volume": {"bar": "missed, with an error in an additive's effect of 1.01 percentage points in alloys with Fe or Co, the only ones that missed, against a bar of 1 and 1.7 for predicting no change", "least_change_taken_as_resolved": "2.2 percentage points"}, "heat of reaction": {"bar": "missed, with an error in a change of 11 kJ for each mole of atoms, against a bar of 8 and 27 for predicting no change", "least_change_taken_as_resolved": "11.1 kJ/mol of atoms"}}}, "warnings": "The compound is in the lowest of the ordered structures that were tried, which isn't always the one that is known, and it may form only when hot or under pressure. Most measured compounds of Cu, Ni, Fe and Co give out more heat than is calculated, so a positive heat needn't mean that one doesn't form. The rivals are the elements and a list of binary compounds, calculated in the same way, with no solid solutions or ternary compounds. Phonons aren't tested.", "volume_change_on_forming_from_the_solid_elements_percent": -7.87, "heat_of_formation_kJ_per_mole_of_atoms": -8.29, "energy_above_its_rivals_kJ_per_mole_of_atoms": 8.26, "rivals_lowest_mixture_by_shares_of_the_atoms": {"Fe": 0.2, "Sn": 0.1, "Ni3Sn4": 0.7}, "largest_move_of_an_atom_on_relaxing_angstrom": 0.09, "largest_strain_of_the_cells_shape_percent": 0.5, "passes_the_test_of_stability": false, "test_of_stability": "On relaxing, no atom moves by over 0.6 Å and the cell's shape strains by at most 12%. The crystal also lies at most 5 kJ for each mole of atoms above its rivals, or, if the compound without additives already lies above its own rivals, at most 5 kJ more than that.", "volume_cubic_angstrom_per_atom": 17.772, "density_g_per_cm3": 8.235, "structure_before_relaxing": {"cell_angstrom": [[6.4031, 0.0, 0.0], [-0.0, 6.8708, 0.0], [-0.2591, -3.4354, 7.7847]], "symbols": ["Fe", "Fe", "Sn", "Sn", "Fe", "Ni", "Sn", "Sn", "Ni", "Ni", "Sn", "Sn", "Ni", "Ni", "Sn", "Sn", "Ni", "Fe", "Sn", "Sn"], "fractional_positions": [[0.6, 0.3, 0.6], [0.3, 0.4, 0.8], [0.25, 0.08333, 0.5], [0.95, 0.51667, 0.7], [0.4, 0.7, 0.4], [0.1, 0.8, 0.6], [0.05, 0.48333, 0.3], [0.75, 0.91667, 0.5], [0.2, 0.1, 0.2], [0.9, 0.2, 0.4], [0.85, 0.88333, 0.1], [0.55, 0.31667, 0.3], [0.8, 0.9, 0.8], [0.5, 0.0, 0.0], [0.45, 0.68333, 0.7], [0.15, 0.11667, 0.9], [-0.0, 0.5, 0.0], [0.7, 0.6, 0.2], [0.65, 0.28333, 0.9], [0.35, 0.71667, 0.1]]}, "structure_after_relaxing": {"cell_angstrom": [[6.4633, 0.001, 0.02], [0.0011, 6.9677, 0.0194], [-0.2378, -3.4619, 7.8821]], "symbols": ["Fe", "Fe", "Sn", "Sn", "Fe", "Ni", "Sn", "Sn", "Ni", "Ni", "Sn", "Sn", "Ni", "Ni", "Sn", "Sn", "Ni", "Fe", "Sn", "Sn"], "fractional_positions": [[0.59916, 0.29853, 0.59694], [0.30233, 0.39882, 0.80482], [0.23817, 0.08551, 0.49757], [0.95202, 0.52125, 0.69983], [0.40084, 0.70147, 0.40306], [0.10556, 0.79838, 0.59938], [0.04798, 0.47875, 0.30017], [0.76183, 0.91449, 0.50243], [0.19753, 0.10183, 0.20004], [0.89444, 0.20162, 0.40062], [0.85323, 0.88989, 0.0984], [0.54771, 0.30777, 0.29108], [0.80247, 0.89817, 0.79996], [0.5, 0.0, 0.0], [0.45229, 0.69223, 0.70892], [0.14677, 0.11011, 0.9016], [0.0, 0.5, 0.0], [0.69767, 0.60118, 0.19518], [0.65891, 0.27346, 0.89882], [0.34109, 0.72654, 0.10118]]}, "additives_sites": "One ordered arrangement, the lowest that the learned potential PET-MAD found on relaxing candidates. It also gave the starting volume.", "moments_from_a_parallel_start_bohr_magnetons": [2.61, 2.55, -0.04, -0.03, 2.61, 0.08, -0.03, -0.04, -0.09, 0.08, -0.01, -0.04, -0.09, -0.09, -0.04, -0.01, 0.2, 2.55, -0.04, -0.04], "unused_percentage": "Where the design's additive is \"none\", nothing is added, and the percentage beside it has no effect.", "run_times": ["search of arrangements with the learned potential PET-MAD (20 atoms): 68 s on 16 vCPUs (AMD EPYC).", "r²SCAN relaxation of the cell, 2 runs (20 atoms): 685 to 687 s each on 16 vCPUs (AMD EPYC).", "r²SCAN relaxation of the cell, 2 runs (20 atoms): 873 to 913 s each on 60 vCPUs (AMD EPYC)."]}